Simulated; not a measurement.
{"formula": "LaAuSb2", "space_group": "P4/nmm", "property": "electron–phonon coupling and superconductivity", "method": {"name": "Harmonic phonons and their coupling to the electrons by linear response in r²SCAN, without spin–orbit coupling, and then the isotropic Eliashberg equations, with an assumed μ* of 0.13, the conventional value (arXiv:cond-mat/9604124), which we take at the phonons' root mean square energy", "program": "our DFT code", "known_error": "In our tests on 39 superconductors it gave 0.3 to 5.5 times the measured transition temperature, and typically 1.3 times, on 20 its λ was typically 1.5 times the value inferred from experiment, and a few metals that hardly superconduct, or don't, got transitions of up to 12 K."}, "notes": ["The mesh of phonons stands for a supercell 13 Å wide. The electrons' smearing of 0.4 eV, with which the phonons were calculated, can hide a weak charge-density wave. For the sums over the Fermi surface, the phonons and their coupling were interpolated onto a much denser mesh.", "Spin–orbit coupling is left out, which may matter with Au.", "A transition temperature of zero means that none was found down to 0.1 K.", "Our own script gets the gap at 0 K, which is Δ and not 2Δ, from the isotropic transition by Mitrović's fit, the coherence length from that gap, and the penetration depth from λ and the plasma energy, as means over directions for a crystal without defects.", "The remaining notes are on the crystal's structure and ground state.", "Only estimates put some other structures of this formula higher, so one may still be lower. They rest partly on a stored DFT result in VASP's r²SCAN+rVV10, shifted by a fit to the scale of our DFT code's r²SCAN+rVV10, and partly on a structure that a learned potential relaxed, and DFT didn't."], "caution": "Some of these results are doubtful; see the notes after them.", "values": {"electron_phonon_coupling_lambda": 0.41, "lambda_by_the_element_that_moves": {"La": 0.11, "Au": 0.07, "Sb": 0.24}, "three_lowest_branches_share_of_lambda_percent": 9, "most_strongly_coupled_share_of_the_zone_that_gives_half_of_lambda_percent": 28, "superconducting_temperature_K": 0.21, "superconducting_temperature_at_other_mu_star_K": {"0.10": 0.47, "0.16": 0}, "superconducting_temperature_anisotropic_K": 1.4, "superconducting_temperature_by_mcmillans_formula_K": 0.24, "superconducting_temperature_by_allen_and_dynes_formula_K": 0.25, "superconducting_gap_meV": 0.032, "gap_spread_percent": 200, "london_penetration_depth_nm": 52, "coherence_length_nm": 4500, "sommerfeld_coefficient_with_phonon_enhancement_mJ_per_K2_per_mol_of_formula_units": 2.9, "states_of_both_spins_at_fermi_level_per_eV_per_atom": 0.22, "plasma_energy_eV": 4.5, "root_mean_square_fermi_speed_1e6_m_per_s": 0.97, "coupling_weighted_logarithmic_mean_phonon_energy_meV": 9.3, "coupling_weighted_root_mean_square_phonon_energy_meV": 11, "lambda_times_mean_square_phonon_energy_meV2": 47, "phonon_energy_below_which_half_of_lambda_lies_meV": 9.4, "highest_phonon_energy_meV": 19}, "structure": {"origin_choice": 2, "cell": {"a": 4.436, "c": 10.594}, "sites": [["La", "2c", 0.25, 0.25, 0.2545], ["Au", "2a", 0.75, 0.25, 0], ["Sb", "2b", 0.75, 0.25, 0.5], ["Sb", "2c", 0.25, 0.25, 0.8319]], "relaxed_in": "r²SCAN+rVV10", "starting_structure": "a measured one from the Crystallography Open Database"}, "measured": ["The measured superconducting critical temperature is 0.64 K, in the charge-density-wave state, by resistivity, specific heat and susceptibility (Du et al., Physical Review B, 2020)."], "ground_state": {"method": "r²SCAN+rVV10", "program": "our DFT code", "energy_above_hull_meV_per_atom": 30, "magnetic_order": "none"}, "notes_on_the_results": {"notes": ["The values aren't for the structure given, but for the one to which it relaxes again in r²SCAN without dispersion forces, where its volume is 1.7% larger.", "The density of states is averaged over much less than 0.1 eV, and a mean over that range differs from it.", "The anisotropic transition temperature is from equations that let the gap vary over the Fermi surface, and follow the density of states away from the Fermi level. At a quarter of that temperature, the middle 90% of the states at the Fermi level have gaps of 0.00 to 0.26 meV, a spread of 204% of their mean. Those gaps fall into two groups, with about 45% of the states near 0.01 and the rest near 0.22 meV.", "The isotropic gap and coherence length may be far off in a crystal with two groups of gaps.", "With an eighth of the points on the mesh for the Fermi surface, λ comes out 1% higher, and the transition within 0.1 K. The density of states on the mesh for the Fermi surface is 4% below the converged one, so λ is probably about as much too low. The figure that is given for the states at the Fermi level is the converged one, and not the mesh's. The phonons' own mesh wasn't refined. At q = (0, 0, 0.5), q = (0.5, 0, 0.5) and q = (0.5, 0.5, 0.5) in the reciprocal axes of the cell that is given, where a distortion would double the primitive cell, the phonons are merely interpolated, so an instability there could be missed.", "A run warned that the anisotropic equations gave gaps of both signs. An assumed μ* can then stand for too little repulsion, so their transition temperature may be too high.", "The anisotropic transition temperature is over three times the isotropic one. It and the gaps' spread may rest on the coupling between a few states, which the mesh may not resolve."]}, "run_times": {"this_property": ["Our DFT code, r²SCAN single point, 2 runs (8 atoms): 6 s (75 k-points) and 24 s (432 k-points) on 4 vCPUs (Intel Xeon).", "Our DFT code, r²SCAN relaxation (8 atoms, 196 k-points, 5 steps): 18 s on 4 vCPUs (Intel Xeon).", "Our DFT code, r²SCAN DFPT electron–phonon coupling with its ground state, Boltzmann resistivity and Eliashberg equations (8 atoms, 216 k-points, 8-point q-mesh, 4,096-point fine k- and q-mesh): 27 min on 60 vCPUs (Intel Xeon).", "Together these used 27 vCPU-hours."]}}